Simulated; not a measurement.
{"formula": "Bi4V2O11", "space_group": "Cm", "property": "orbital make-up of the electronic states", "method": {"name": "r²SCAN, with Löwdin's projections of the states", "program": "our DFT code", "known_error": "In our tests on 61 crystals, our DFT code and VASP agreed within 0.05 eV on a centre and 1 point on a share nine times in ten, but another choice of orbitals often changes a share by 10 to 60% of itself, and typically moves a centre by 0.1 eV, or by 0.3 for an early metal's d and 0.7 for a metal's p."}, "notes": ["Our DFT code projects the states on free atoms' orbitals, made orthogonal by Löwdin's method, and our own script averages over energy, so counts and shares are approximate.", "A shell's centre is the mean energy of the middle 80% of its filled states, over all its element's atoms, and its marks are the means around their 10% and 90% points. Its count includes its share of the bonds, so a formally empty shell has one too.", "What a shell has below the lowest energy that is counted, as in the 2s bands of N, O and F, is left out, so its count can be short.", "Energies are from the valence-band top, and states are counted down to −12 eV, or −17 for Bi 6s. A shell may have gaps between its marks, so its centre is a mean and needn't be a level. Weight in a distant band can pull a mark far out, and the centre too.", "The shares of the highest filled and the lowest empty state are means over any states that are degenerate with them. Those within 0.3 eV can differ, since a flatter band nearby can outweigh that state.", "The rest of the states lies in shells that aren't named, such as most elements' outer s, or in no orbital, as between the atoms. Most metals' empty p shells aren't projected on, so their neighbours' counts and shares take in part of that weight.", "These states are calculated without spin–orbit coupling, which would split Bi 6p.", "The remaining notes are on the crystal's structure and ground state.", "With spin–orbit coupling a gap in r²SCAN is usually too narrow, so it needn't be nearer the real one than the gap without."], "caution": "The crystal's structure or ground state is in some doubt; see the notes after the results.", "structure": {"cell": {"a": 5.679, "b": 15.155, "c": 5.63, "beta": 92.2}, "sites": [["Bi", "4b", 0, 0.1612, 0], ["Bi", "4b", 0.0707, 0.3237, 0.4774], ["V", "2a", 0.0725, 0, 0.5127], ["V", "2a", 0.5022, 0, 0.9422], ["O", "2a", 0.2795, 0, 0.1187], ["O", "2a", 0.3732, 0, 0.6434], ["O", "2a", 0.9185, 0, 0.7547], ["O", "4b", 0.132, 0.3988, 0.9979], ["O", "4b", 0.3007, 0.2471, 0.2247], ["O", "4b", 0.3203, 0.2502, 0.7071], ["O", "4b", 0.4915, 0.4024, 0.3818]], "relaxed_in": "r²SCAN", "starting_structure": "a calculated one from the Materials Project"}, "values": {"filled_shells": {"Bi 6s": {"electrons_per_atom": 1.8, "centre_eV": -8.06, "lower_mark_eV": -9.8, "upper_mark_eV": -1.0}, "Bi 6p": {"electrons_per_atom": 1.3, "centre_eV": -3.42, "lower_mark_eV": -4.9, "upper_mark_eV": -1.1}, "V 3d": {"electrons_per_atom": 2.9, "centre_eV": -3.61, "lower_mark_eV": -4.8, "upper_mark_eV": -1.9}, "O 2p": {"electrons_per_atom": 4.9, "centre_eV": -2.56, "lower_mark_eV": -4.9, "upper_mark_eV": -0.8}}, "shares_within_0.3_eV_of_the_valence_band_top_percent": {"O 2p": 78, "Bi 6s": 15, "Bi 6p": 4, "V 3d": 1, "the rest": 2}, "shares_within_0.3_eV_of_the_conduction_band_bottom_percent": {"V 3d": 67, "O 2p": 23, "Bi 6p": 5, "the rest": 4}, "shares_of_the_highest_filled_state_percent": {"O 2p": 79, "Bi 6s": 16, "Bi 6p": 3, "the rest": 2}, "shares_of_the_lowest_empty_state_percent": {"V 3d": 58, "Bi 6p": 20, "O 2p": 14, "the rest": 7}}, "ground_state": {"method": "r²SCAN", "program": "our DFT code", "energy_above_hull_meV_per_atom": 17, "magnetic_order": "none"}, "notes_on_the_results": {"notes": ["The remaining notes are on the crystal's structure and ground state.", "The crystal's relaxation began in space group P1 with 17 atoms in the primitive cell, and ended within 0.03 Å of the higher symmetry of space group Cm.", "Started from a learned potential's guess instead, DFT relaxes the crystal into another form, with space group P-1 and 14.68 Å³ per atom, which is 6 meV per atom lower.", "Such an estimate is often off by about 10 meV per atom. The estimate rests on a structure that a learned potential relaxed, and DFT didn't.", "Another structure of this formula, one from the Materials Project in space group P2_1/c, lies 11 meV per atom below the crystal.", "Without spin–orbit coupling, a wide gap in r²SCAN of an oxide of Bi is typically within about 10% of the measured edge of absorption."]}, "run_times": {"this_property": ["Our DFT code, r²SCAN single point with density of states (17 atoms, 100 k-points, 880-point k-mesh for the density of states): 1.7 min on 16 vCPUs (AMD EPYC)."]}}